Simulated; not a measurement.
{"film": "amorphous GeSe₂", "guest": "W", "charge": "0", "method": "Plane-wave PAW DFT in our DFT code, at Γ, in fixed periodic cells with one added atom of the guest. Many starts were proposed by a learned potential, and r²SCAN found every structure here, with a cutoff of 330 eV, coarse grids and a held total spin. Energies are single points at those structures, with a free spin and the program's search for lower electronic states, in r²SCAN, r²SCAN+rVV10 and PBEsol at 570 eV, and in HSE06 and DD-PBE0 at 510 eV. (The cutoffs are smooth, and the program's warnings quote their upper ends, 10% higher.) Another method may prefer another site, spin or path than r²SCAN's. DD-PBE0 is PBE0 with 1/ε∞ of exact exchange, here 0.18. A full shell with a wide gap was tested for a magnetic state only in r²SCAN. There is no spin–orbit coupling, and no thermal or zero-point term. A cell's highest filled and lowest empty Kohn–Sham levels are given where they lie at the guest, shifted for its images, which can put them outside the gap.", "cells": "The film is modelled by 6 periodic cells, with no surface, which were chosen from 10 for a low energy and a wide gap. First a learned NEP potential quenched them from the melt at a median rate of about 0.5 K/ps under 0.3 GPa, and the learned PET-MAD-S 1.6 annealed those. r²SCAN, in an earlier build of our DFT code, then aged each by keeping whichever of over 100 local disturbances lowered it, and r²SCAN+rVV10 relaxed it to zero stress. This record uses 3 of them. ", "check_against_measurements": "This film and charge haven't been checked. In the method's main check, which it missed, singly charged ions' barriers in SiO₂ and As₂Se₃ were about a quarter too low. Six looser comparisons were from 56% too low to 31% too high, and four disputed or doubtful measurements were missed by factors of 2 to 9.", "known_errors": "Cells' barriers scatter by a median 21% of their mean. A missed chain leaves a barrier too high, and a missed site too low. Searched twice as hard from another seed, 11 barriers under 2.8 eV moved by a mean of 7% (37% at worst). Higher ones are usually too high: 11 moved by a mean of 12% (39% at worst), mostly downwards. The RPA, at r²SCAN's structures, differed from 113 full shells' barriers by a mean of 4%, and VASP's r²SCAN from 14 barriers by 1%. In cells four times as large, 9 barriers at charge +1 moved by a mean of 1.4%, and 3 other saddles weren't found again. Real films have rarer and deeper traps, and other defects, than a few small cells do.", "film_alone": {"atoms_in_a_cell": {"Ge": 34, "Se": 68}, "density_g_per_cm3": 4.15, "r²SCAN_permittivity_at_Γ_as_a_median_of_three_cells": {"static": 7.86, "optical": 5.7}, "flaws_summed_over_these_cells": {"Ge with 2 bonds": 5, "Ge with 3 bonds": 3, "Se with 3 bonds": 4, "Se with 1 bonds": 1}}, "definitions": "A cell's barrier is the highest top on the lowest chain of hops found that takes the guest from its lowest site to a site at least 10 Å away, and counts from the lowest site. The search, in r²SCAN, pulled the guest from the low sites in many directions, ran elastic bands between some of them, converged the saddles that mattered, and relaxed to both sides of each. The other methods were run only at the first site and r²SCAN's one or two highest tops, so they can miss their own highest. It's that atom's own barrier, with no field and no other defect. The charge is the whole cell's, and the barrier has no correction for its images. The film's strain energy is that of its atoms as they stand, with the guest taken away, over the untouched film. Its lasting change compares the last site with the first, each emptied and relaxed. Two of the film's atoms count as bonded up to 0.33 Å over their covalent radii's sum, unless both are Si, Ge, B or P and they share two or more N, O or C neighbours. A bond is listed as broken or made only if their distance also changes by over 0.5 Å, and a metal's contacts with metals, Si or Ge aren't listed.", "this_charge's_mean_energy_over_the_stablest_at_mid-gap_eV": {"r²SCAN": 0.0, "HSE06": 0.0}, "methods_spread_percent_of_r²SCAN's": 23, "methods_agree_on_the_cells'_order": false, "rates": {"about": "log₁₀ of the rate a second of such a move, from each method's mean barrier, with an assumed prefactor of 10¹³ a second, no field, and the film and the charge unchanged. An error of 0.2 eV is 1.5 powers of ten at 400 °C.", "100 °C": {"r²SCAN": -33.3, "r²SCAN+rVV10": -32.7, "PBEsol": -24.4, "HSE06": -35.2, "DD-PBE0": -32.8, "r²SCAN's_slowest_and_fastest_cells": [-34.7, -31.0]}, "400 °C": {"r²SCAN": -12.7, "r²SCAN+rVV10": -12.3, "PBEsol": -7.7, "HSE06": -13.7, "DD-PBE0": -12.4, "r²SCAN's_slowest_and_fastest_cells": [-13.5, -11.4]}}, "by_cell": {"cell 1": {"search": "268 pulls (109 of them drawing together atoms of the film that had lost a bond) and 6 bands met 239 sites and 13 converged saddles, in 18,450 force calls, of which the last 7,639 gained little or nothing.", "r²SCAN": {"lowest_site": {"film's_bonds_changed": {"broken": {"Ge–Se": 3, "Se–Se": 2}, "made": {"Ge–Se": 2}}, "neighbours_Å": "Se 2.25, Se 2.31, Se 2.47, Se 2.50, Se 2.76", "guest's_Bader_charge_e": 1.41, "cell's_moment_μB": 0, "lowest_empty_level": {"share_on_the_guest": 0.22}, "film's_strain_energy_eV": 5.67, "atoms_within_3.6_Å_of_the_guest_xyz": "Se 0.03 -2.17 -0.59; Se 0.19 1.23 -1.94; Se -2.42 0.43 0.28; Se 2.41 0.47 0.49; Se -0.13 0.91 2.60"}, "highest_top": {"distance_from_the_lowest_site_Å": 9.6, "film's_bonds_changed_since_then": {"broken": {"Ge–Se": 9}, "made": {"Ge–Se": 7, "Se–Se": 2}}, "guest's_Bader_charge_e": 1.4, "cell's_moment_μB": 0, "lowest_empty_level": {"share_on_the_guest": 0.37}, "film's_strain_energy_eV": 7.71, "atoms_within_3.6_Å_of_the_guest_xyz": "Se 0.67 0.61 -2.09; Se 0.28 2.12 0.90; Se -2.35 -0.34 0.23; Se 1.07 -2.01 0.79; Ge 3.09 -0.50 -1.53"}, "hops": [{"top_eV": 1.31, "neighbours_at_the_top_Å": "Se 2.34, Se 2.37, Se 2.42, Se 2.58, Se 2.73, Se 3.21", "next_site_eV": 0.38, "neighbours_there_Å": "Se 2.28, Se 2.39, Se 2.43, Se 2.45, Se 2.73", "guest_moves_Å": 1.6, "film's_largest_move_Å": 2.2, "lesser_sites_passed": 1}, {"top_eV": 2.72, "neighbours_at_the_top_Å": "Se 2.27, Se 2.38, Se 2.42, Se 2.56, Se 2.83", "next_site_eV": 2.05, "neighbours_there_Å": "Se 2.27, Se 2.36, Se 2.37, Se 2.50, Se 2.82", "guest_moves_Å": 3.9, "film's_largest_move_Å": 3.3, "lesser_sites_passed": 2}, {"top_eV": 2.71, "top_is": "the highest point of a pull or a band, as no saddle converged", "neighbours_at_the_top_Å": "Se 2.29, Se 2.30, Se 2.35, Se 2.54", "next_site_eV": 2.08, "neighbours_there_Å": "Se 2.26, Se 2.40, Se 2.45, Se 2.64, Se 2.70", "guest_moves_Å": 1.3, "film's_largest_move_Å": 2.1}, {"top_eV": 2.89, "neighbours_at_the_top_Å": "Se 2.29, Se 2.44, Se 2.67, Se 2.69, Ge 2.75, Se 2.76, Se 3.13", "next_site_eV": 1.64, "neighbours_there_Å": "Se 2.28, Se 2.38, Se 2.42, Se 2.50, Se 2.72", "guest_moves_Å": 2.3, "film's_largest_move_Å": 2.1, "lesser_sites_passed": 5}, {"top_eV": 3.33, "neighbours_at_the_top_Å": "Se 2.23, Se 2.39, Se 2.51, Se 2.60, Se 2.67, Ge 3.29, Se 3.37", "next_site_eV": 2.42, "neighbours_there_Å": "Se 2.34, Se 2.35, Se 2.44, Se 2.61, Se 2.62, Se 2.84", "guest_moves_Å": 2.0, "film's_largest_move_Å": 1.7, "lesser_sites_passed": 1}, {"top_eV": 3.5, "next_site_eV": 3.01, "guest_moves_Å": 1.9, "film's_largest_move_Å": 2.0, "lesser_sites_passed": 1}], "film's_bonds_changed_at_the_end": {"broken": {"Ge–Se": 8}, "made": {"Ge–Se": 6, "Se–Se": 2}}, "lasting_change_in_the_film_eV": 2.84}}, "cell 3": {"search": "580 pulls (253 of them drawing together atoms of the film that had lost a bond) and 17 bands met 467 sites and 18 converged saddles, in 40,757 force calls, of which the last 15,003 gained little or nothing.", "r²SCAN": {"lowest_site": {"film's_bonds_changed": {"broken": {"Ge–Se": 7, "Se–Se": 1}, "made": {"Ge–Se": 5}}, "neighbours_Å": "Se 2.27, Se 2.35, Se 2.48, Se 2.48, Se 2.72", "guest's_Bader_charge_e": 1.42, "cell's_moment_μB": 0, "lowest_empty_level": {"share_on_the_guest": 0.29}, "film's_strain_energy_eV": 4.72}, "highest_top": {"distance_from_the_lowest_site_Å": 2.1, "film's_bonds_changed_since_then": {"broken": {"Ge–Se": 5}, "made": {"Ge–Se": 5}}, "neighbours_Å": "Se 2.24, Se 2.38, Se 2.44, Ge 2.98, Se 3.06, Se 3.13", "guest's_Bader_charge_e": 1.36, "cell's_moment_μB": 0, "lowest_empty_level": {"share_on_the_guest": 0.31}, "film's_strain_energy_eV": 6.47, "atoms_within_3.6_Å_of_the_guest_xyz": "Se 0.43 -1.23 -1.82; Se -2.36 0.13 0.24; Se 1.62 1.69 0.70; Ge -0.12 -0.67 2.91; Se -1.15 -2.71 0.85; Se 2.16 -1.85 1.30"}, "hops": [{"top_eV": 3.01, "top_is": "the highest point of a pull or a band, as no saddle converged", "neighbours_at_the_top_Å": "Se 2.27, Se 2.28, Se 2.38, Se 2.44, Ge 2.98", "next_site_eV": 0.96, "guest_moves_Å": 1.5, "film's_largest_move_Å": 1.4}, {"top_eV": 3.26, "top_is": "the highest point of a pull or a band, as no saddle converged", "neighbours_at_the_top_Å": "Se 2.24, Se 2.38, Se 2.44, Ge 2.98, Se 3.06, Se 3.13", "next_site_eV": 1.22, "neighbours_there_Å": "Se 2.40, Se 2.47, Se 2.50, Se 2.55, Ge 2.56, Se 2.66", "guest_moves_Å": 2.9, "film's_largest_move_Å": 2.4, "lesser_sites_passed": 1}, {"top_eV": 2.94, "neighbours_at_the_top_Å": "Se 2.35, Se 2.39, Ge 2.48, Se 2.49, Se 2.70, Ge 3.05", "next_site_eV": 1.18, "neighbours_there_Å": "Se 2.22, Se 2.41, Se 2.46, Ge 2.53, Ge 2.57", "guest_moves_Å": 2.1, "film's_largest_move_Å": 2.1, "lesser_sites_passed": 2}, {"top_eV": 2.52, "top_is": "the highest point of a pull or a band, as no saddle converged", "neighbours_at_the_top_Å": "Se 2.29, Se 2.35, Se 2.39, Se 2.56, Ge 2.59, Ge 3.01", "next_site_eV": 1.12, "neighbours_there_Å": "Se 2.22, Se 2.41, Se 2.46, Ge 2.52, Ge 2.57", "guest_moves_Å": 0.1, "film's_largest_move_Å": 0.6}, {"top_eV": 2.65, "neighbours_at_the_top_Å": "Se 2.44, Se 2.58, Se 2.60, Se 2.62, Se 2.65, Se 2.73, Se 2.77, Ge 3.08", "next_site_eV": 0.44, "guest_moves_Å": 3.4, "film's_largest_move_Å": 3.5, "lesser_sites_passed": 12}, {"top_eV": 2.38, "neighbours_at_the_top_Å": "Se 2.21, Se 2.35, Se 2.45, Se 2.53, Se 2.96", "next_site_eV": 2.33, "neighbours_there_Å": "Se 2.22, Se 2.31, Se 2.41, Se 2.53, Se 2.99", "guest_moves_Å": 2.5, "film's_largest_move_Å": 4.8, "lesser_sites_passed": 2}], "film's_bonds_changed_at_the_end": {"broken": {"Ge–Se": 7}, "made": {"Ge–Se": 7}}, "lasting_change_in_the_film_eV": 0.48}}}, "doubts": ["Some of these results are doubtful; see the notes after them."], "notes_on_the_results": {"doubts": ["At the lowest site in cell 1, the guest binds to or undoes a flaw of the cell's own (Ge with 2 bonds), which may hold some of the charge, and may be rarer in a real film.", "In cell 1 the guest leaves the film damaged, so a lower way probably exists, which may be a collective one.", "At the lowest site in cell 2, in r²SCAN, r²SCAN+rVV10 and DD-PBE0, much of the spin lies in the film, away from the guest.", "At the lowest site in cell 2, the state in PBEsol has a moment of about 0 μB, but the structure was found with 2.", "At the highest top in cell 2, in PBEsol, a hole lies in the film, or in a new bond between its anions.", "At the highest top in cell 2, the state in r²SCAN, r²SCAN+rVV10, PBEsol, HSE06 and DD-PBE0 has a moment of about 0 μB, but the structure was found with 2.", "At the highest top in cell 2, the program questions the state or energy in r²SCAN+rVV10, PBEsol, HSE06 and DD-PBE0 (unconfirmed_state).", "The highest top in cell 2 is the highest point of a pull or a band, as no saddle converged, so it's rough.", "At the lowest site in cell 2, the guest binds to or undoes a flaw of the cell's own (Ge with 2 bonds, Ge with 3 bonds), which may hold some of the charge, and may be rarer in a real film.", "In cell 2 the guest leaves the film damaged, so a lower way probably exists, which may be a collective one.", "The highest top in cell 3 is the highest point of a pull or a band, as no saddle converged, so it's rough.", "At the lowest site in cell 3, the guest binds to or undoes a flaw of the cell's own (Se with 1 bonds, Se with 3 bonds), which may hold some of the charge, and may be rarer in a real film."]}, "run_times": ["further relaxations at one charge, in r²SCAN at the searches' cutoff, in our DFT code, 3 runs (103 atoms): 182 to 404 s each on one H100.", "a stretch of the search for hops, in r²SCAN at the searches' cutoff, in our DFT code, 7 runs (103 atoms): 458 to 3,816 s each on one H100.", "searches for saddles and their ends with a learned potential, and not DFT, 6 runs (103 atoms): 890 to 1,103 s each on one shared H100.", "single points in r²SCAN, with the search for lower states, in our DFT code, 12 runs (102 to 103 atoms): 458 to 5,151 s each on 8 vCPUs (AMD EPYC 9755).", "single points in r²SCAN, then r²SCAN+rVV10, then PBEsol, with the search for lower states, in our DFT code, 8 runs (103 atoms): 809 to 3,031 s each on 8 vCPUs (AMD EPYC 9755).", "single points in HSE06, then DD-PBE0, with the search for lower states, in our DFT code, 8 runs (103 atoms): 56 to 127 s each on one H100.", "relaxations of the film with the guest taken out, in r²SCAN at the searches' cutoff, in our DFT code, 3 runs (102 atoms): 1,227 to 1,622 s each on 4 vCPUs (AMD EPYC 9755).", "bands that could complete a lower chain, in r²SCAN at the searches' cutoff, in our DFT code (103 atoms): 81 s on one H100."]}